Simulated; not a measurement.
{"formula": "YMg2Cr3S8", "space_group": "R-3m", "property": "infrared spectrum", "method": {"name": "r²SCAN, from the harmonic vibrations at Γ and the Born charges, with those charges from Berry phases, and with the electronic permittivity in HSE06", "program": "dft", "known_error": "In our tests of r²SCAN on 200 measured infrared and Raman lines of 41 crystals, half of the frequencies were within 1.6% and nine in ten within 7%, soft ones worst, but no intensity was compared with a measurement; none of those tests was on a magnet."}, "notes": ["In our tests HSE06's electronic permittivity was 5% below the measured one in MnO, and 7 to 25% below PBEsol+U's in four oxides.", "By symmetry, the optical modes are 4A1g + 5Eg, seen in Raman spectra alone; 6A2u + 8Eu, seen in infrared spectra alone; and 2A1u + A2g, seen in neither.", "Only a few kinds of bond are examined in naming a mode's motion, so it may also stretch others.", "The lines are at their harmonic, transverse frequencies. Stability away from Γ wasn't calculated. Intensities are areas, averaged over directions and for a mole of the formula as it's written. A relative one has the largest as 100, and is null where symmetry forbids the line. Brackets give the direction of the field that is absorbed. Only the main shares of the kinetic energy are given.", "The remaining notes are on the crystal's structure and ground state.", "r²SCAN can choose the wrong magnetic order, or give one to a crystal that really has none."], "caution": "The crystal's structure or ground state is in some doubt; see the notes after the results.", "structure": {"cell": {"a": 7.322, "c": 18.297}, "sites": [["Y", "3a", 0, 0, 0], ["Mg", "6c", 0, 0, 0.3755], ["Cr", "9d", 0.5, 0, 0.5], ["S", "6c", 0, 0, 0.2374], ["S", "18h", 0.1587, 0.8413, 0.0961]], "relaxed_in": "r²SCAN", "starting_structure": "a calculated one from the Materials Project"}, "values": {"infrared_active_lines": 14, "strongest_line_cm-1": 366, "its_intensity_km_per_mol": 1308, "total_intensity_km_per_mol": 5540, "highest_polar_longitudinal_frequency_cm-1": 405, "lines": [{"frequency_cm-1": 95, "symmetry": "Eu (⊥ c)", "relative_intensity": 3, "raman_active": false, "kinetic_energy": "Y 54%, S 28%, Cr 19%"}, {"frequency_cm-1": 110, "symmetry": "A2u (∥ c)", "relative_intensity": 0, "raman_active": false, "kinetic_energy": "Y 44%, S 26%, Mg 23%"}, {"frequency_cm-1": 129, "symmetry": "A1u", "relative_intensity": null, "raman_active": false, "kinetic_energy": "Cr 53%, S 47%"}, {"frequency_cm-1": 138, "symmetry": "Eu (⊥ c)", "relative_intensity": 8, "raman_active": false, "kinetic_energy": "S 44%, Cr 33%, Mg 21%"}, {"frequency_cm-1": 171, "symmetry": "A1g", "relative_intensity": null, "raman_active": true, "kinetic_energy": "Mg 55%, S 45%"}, {"frequency_cm-1": 179, "symmetry": "Eu (⊥ c)", "relative_intensity": 0, "raman_active": false, "kinetic_energy": "Cr 65%, S 24%"}, {"frequency_cm-1": 183, "symmetry": "Eg", "relative_intensity": null, "raman_active": true, "kinetic_energy": "S 56%, Mg 44%"}, {"frequency_cm-1": 217, "symmetry": "A2g", "relative_intensity": null, "raman_active": false, "kinetic_energy": "S 100%", "motion": "stretches Cr–S"}, {"frequency_cm-1": 225, "symmetry": "Eg", "relative_intensity": null, "raman_active": true, "kinetic_energy": "S 97%", "motion": "stretches Cr–S"}, {"frequency_cm-1": 247, "symmetry": "Eg", "relative_intensity": null, "raman_active": true, "kinetic_energy": "S 93%"}, {"frequency_cm-1": 254, "symmetry": "A2u (∥ c)", "relative_intensity": 70, "raman_active": false, "kinetic_energy": "S 45%, Y 31%"}, {"frequency_cm-1": 260, "symmetry": "Eu (⊥ c)", "relative_intensity": 10, "raman_active": false, "kinetic_energy": "S 67%, Cr 31%", "motion": "stretches Cr–S"}, {"frequency_cm-1": 272, "symmetry": "A2u (∥ c)", "relative_intensity": 18, "raman_active": false, "kinetic_energy": "Cr 43%, Mg 43%", "motion": "stretches Mg–S"}, {"frequency_cm-1": 275, "symmetry": "A1u", "relative_intensity": null, "raman_active": false, "kinetic_energy": "S 53%, Cr 47%", "motion": "stretches Cr–S"}, {"frequency_cm-1": 281, "symmetry": "Eu (⊥ c)", "relative_intensity": 60, "raman_active": false, "kinetic_energy": "S 60%, Cr 29%", "motion": "stretches Cr–S"}, {"frequency_cm-1": 282, "symmetry": "Eg", "relative_intensity": null, "raman_active": true, "kinetic_energy": "S 95%", "motion": "stretches Cr–S"}, {"frequency_cm-1": 285, "symmetry": "Eu (⊥ c)", "relative_intensity": 41, "raman_active": false, "kinetic_energy": "S 56%, Cr 38%", "motion": "stretches Cr–S"}, {"frequency_cm-1": 291, "symmetry": "A2u (∥ c)", "relative_intensity": 14, "raman_active": false, "kinetic_energy": "Cr 71%, S 26%", "motion": "stretches Cr–S"}, {"frequency_cm-1": 297, "symmetry": "A1g", "relative_intensity": null, "raman_active": true, "kinetic_energy": "S 81%, Mg 19%"}, {"frequency_cm-1": 301, "symmetry": "Eu (⊥ c)", "relative_intensity": 52, "raman_active": false, "kinetic_energy": "Cr 45%, Mg 37%"}, {"frequency_cm-1": 323, "symmetry": "A2u (∥ c)", "relative_intensity": 32, "raman_active": false, "kinetic_energy": "S 67%, Cr 30%", "motion": "stretches Cr–S"}, {"frequency_cm-1": 326, "symmetry": "A1g", "relative_intensity": null, "raman_active": true, "kinetic_energy": "S 86%", "motion": "stretches Mg–S and Cr–S"}, {"frequency_cm-1": 366, "symmetry": "Eu (⊥ c)", "relative_intensity": 100, "raman_active": false, "kinetic_energy": "S 64%, Mg 20%", "motion": "stretches Mg–S and Cr–S"}, {"frequency_cm-1": 368, "symmetry": "A2u (∥ c)", "relative_intensity": 15, "raman_active": false, "kinetic_energy": "S 76%", "motion": "stretches Mg–S and Cr–S"}, {"frequency_cm-1": 369, "symmetry": "Eg", "relative_intensity": null, "raman_active": true, "kinetic_energy": "S 59%, Mg 41%", "motion": "stretches Mg–S"}, {"frequency_cm-1": 377, "symmetry": "A1g", "relative_intensity": null, "raman_active": true, "kinetic_energy": "S 88%", "motion": "stretches Mg–S"}]}, "ground_state": {"method": "r²SCAN", "program": "dft", "energy_above_hull_meV_per_atom": 53, "magnetic_order": "antiferromagnetic"}, "notes_on_the_results": {"notes": ["The Born charges, as means over directions and each element's atoms, are 3.67 for Y, 2.31 for Mg, 2.28 for Cr and −1.89 for S. A line's dipole needn't follow from the mean Born charges, since their principal values run from 2.48 to 6.04 for Y and from 1.17 to 3.60 for Cr.", "The remaining notes are on the crystal's structure and ground state.", "Without a U, the gap in r²SCAN of a compound with moments on an open d shell can be several times too narrow."]}, "run_times": {"this_property": ["r²SCAN finite-difference Γ-point phonons with their ground state (28 atoms, 32 k-points, spin-polarised): 5.2 min on 16 vCPUs (AMD EPYC).", "r²SCAN single point with Berry-phase polarisation, 12 runs (28 atoms, 4×4×4 k-mesh, spin-polarised): 13 to 65 s each on 16 vCPUs, summing to 6.8 min.", "HSE06 single point (28 atoms, 16 k-points, spin-polarised): 67 s on 16 vCPUs (AMD EPYC).", "HSE06 DFPT permittivity and Born charges with their ground state (28 atoms, 16 k-points, further k-points of its own for the field's response, spin-polarised): 21 min on 32 vCPUs (Intel Xeon).", "Together these used 15 vCPU-hours."]}}